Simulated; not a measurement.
{"property": "binding of a point defect to a dislocation", "host": "GaN", "host_structure": "wurtzite", "dislocation": "threading edge (a-type) dislocation", "burgers_vector": "1/3⟨11-20⟩, 3.18 Å long", "line": "[0001]", "glide_plane": "{1-100}", "form": "8 ring (rings as seen along the line), which in r²SCAN lies 0.12 eV/Å above the lowest form found", "defect": "Cu in place of Ga", "series": ["Substitutes for Ga, and its vacancy, at the threading edge (a-type) dislocation (8 ring) in GaN, by defect", "Cu in place of Ga at the dislocations of GaN, by dislocation"], "definition": "The defect's energy in the perfect crystal less that at its best place found at the core, each over the same cell without it, so that a positive value means attraction. The defect is defined by the atoms added and removed, and may take any shape. The main value has the Fermi level at the middle of each method's own gap, and on each side the charge that HSE06 makes stable there, among those found. The cores' own bands keep their filling.", "cell": "A periodic cell of 680 atoms, 10.4 Å long along the line, has two straight dislocations of opposite sign. Each lies 18 Å from the nearest other, and the cell was strained to cancel its mean stress, except along the line. One dislocation takes the defect.", "method": "Plane-wave PAW DFT in our DFT code, at 0 K, with no vibrations or spin–orbit coupling. Every run has a cutoff of 330 eV (the middle of its fade, and below the program's default for many elements) and Gaussian smearing of 0.01 eV. r²SCAN relaxed the structures, at its own lattice. The values in HSE06 and a dielectric-dependent r²SCAN hybrid (18.4% exact exchange, which is 1/ε∞ in r²SCAN) are single points on those. Each supercell's energy follows our DFT code's search for lower electronic states, magnetic ones included. The reference is a perfect supercell of 672 atoms with the same length along the line. Forces are under 0.02 eV/Å, at the k-point (¼, ¼, ¼). Charged cells have Kumagai and Oba's correction, with r²SCAN's static permittivity (a mean of 9.9), and the two cells are aligned by the potential at the atoms farthest from the cores. A charge counts only where our own test finds its carriers bound to the defect, and not spread through the cell or along a core. A carrier that only a hybrid's own relaxation would trap is missed.", "search": "At the core the learned potential PET-MAD made 61 relaxations, from unlike sites and from random leaps. At each charge of the main search another learned potential relaxed 41 starts. DFT relaxed 23 structures: the lowest of those and some sites picked for their strain or bonding, and at other charges its own lowest. The perfect crystal was searched likewise, with 7 in DFT.", "known_errors": "This kind of calculation missed its small check against measurements. In Si, r²SCAN binds neutral O 44% and neutral B 90% more strongly than measured, and neutral Au 53% more weakly, though measurements average over sites. A weaker check of sites, mostly against images of nitride alloys, passed with 9 of 10: in eight cases in GaN, AlN and diamond (four from one experiment) r²SCAN puts the solute on the observed side of the core, as its size alone would, and in GaN it picks the dislocation that gathers more Al, but not the one that gathers more Mg. Binding energies in other hosts, and the charge levels, are unchecked. In 15 repeats, a cell with 1.8 times the atoms changed r²SCAN's binding by 0.025 eV (3%) on average, and by up to 0.08 eV (20%) for a charged dopant in GaAs. In 5, a longer line changed it by 0.016 eV (1%) on average. In 29 random cases, two searches from different seeds, one twice as wide and neither with exchanges of atoms, gave main values within 0.05 eV in 25. For a vacancy and an interstitial in SiC they differed by 0.6 and 0.7 eV (19 and 66%). In 6 cases the energy at some charge differed by over 0.1 eV, so the other charges and the levels are less sure. On 67 bindings in 14 semiconductors, r²SCAN in VASP differed by 0.024 eV (2%) on average, and at most by 0.18 eV (43%), for Cu in InP. That leaves out five in which VASP ended in another spin state, and those in which it gave no value. In 58 tests of r²SCAN, PBEsol and RPBE on small cells, these settings gave forces within 0.5% of those at 600 eV with the default cores.", "doubts": ["Some of these results are doubtful; see the notes after them."], "charge": {"at_the_core": -1, "in_the_perfect_crystal": -1}, "binding_energy_eV": {"r²SCAN": 1.69, "HSE06": 1.5, "dielectric-dependent r²SCAN hybrid": 1.45}, "agreement": "All find attraction. They span 0.24 eV, or 16% of their mean size.", "by_charge": {"+2": {"r²SCAN at the core": "leaves holes in a band", "r²SCAN in the perfect crystal": "leaves holes in a band"}, "+1": {"r²SCAN at the core": "3 N at 1.78–1.84 Å, 1.0 μB, but not stable while the clean core is neutral, so the core itself may hold these carriers", "r²SCAN in the perfect crystal": "4 N at 1.95–1.96 Å, 3.0 μB"}, "0": {"r²SCAN at the core": "3 N at 1.80–1.85 Å, 0.0 μB", "r²SCAN in the perfect crystal": "4 N at 1.96–1.99 Å, 2.0 μB", "binding_eV": {"r²SCAN": 1.92, "HSE06": 1.79}}, "−1": {"r²SCAN at the core": "3 N at 1.89–1.91 Å, 1.0 μB", "r²SCAN in the perfect crystal": "4 N at 1.96–2.04 Å, 1.0 μB", "binding_eV": {"r²SCAN": 1.69, "HSE06": 1.5}}, "−2": {"r²SCAN at the core": "3 N at 1.97–2.41 Å, 0.0 μB", "r²SCAN in the perfect crystal": "4 N at 2.03–2.09 Å, 0.0 μB", "binding_eV": {"r²SCAN": 1.93, "HSE06": 1.91}}}, "charge_levels": {"about": "Transitions between the charges that count, in eV above the perfect crystal's valence edge, so with no shallow, hydrogen-like ones. HSE06 has only the charges that r²SCAN makes stable in or near its gap, at the core or in the crystal. The core's are given only within the window in which the clean core stays neutral, as judged by the clean array's bands and by opening or forming a bond to trap two carriers, with like trials of one. Here it's narrowed by a deeper trap, which separate runs found by relaxing a guest's charged form without the guest.", "r²SCAN": {"crystal's_gap": 2.37, "in_the_perfect_crystal": {"+1/0": 0.19, "0/−1": 0.92, "−1/−2": 2.29}, "window": [0.5, 2.03], "at_the_core": {"0/−1": 1.15}, "binding_eV_with_the_Fermi_level_at_the_window's_ends": [1.92, 1.69]}, "HSE06": {"crystal's_gap": 3.21, "in_the_perfect_crystal": {"+1/0": 0.3, "0/−1": 0.99, "−1/−2": 2.94}, "window": [0.65, 2.76], "at_the_core": {"0/−1": 1.27, "−1/−2": 2.54}, "binding_eV_with_the_Fermi_level_at_the_window's_ends": [1.79, 1.72]}}, "by_place": {"about": "r²SCAN's binding at each unlike place that it relaxed, with the charge 0 there and in the perfect crystal. ", "columns": ["x from the core's middle (Å)", "y", "the clean site's volume (% over the crystal's)", "nearest atoms", "binding (eV)"], "rows": [[-0.1, -0.8, 6.8, "3 N at 1.80–1.85 Å, with 0 μB, for 2 in the crystal", 1.92], [-0.9, 2.7, 15.6, "3 N at 1.91–1.95 Å", 1.61], [1.4, -1.4, -8.3, "4 N at 1.85–2.00 Å, with 0 μB, for 2 in the crystal", 0.87], [-0.1, 4.6, 7.7, "3 N at 2.04–2.05 Å, with 0 μB, for 2 in the crystal", 0.31], [-12.1, 0.3, -1.0, "4 N at 1.96–1.99 Å", 0.05, "between the dislocations"]]}, "structures_in_r²SCAN": {"about": "Of the main states. Atoms are given in Å from the guest, with z along the line, and at the core y normal to {1-100}. The crystal's nearest neighbours are 1.95 Å apart. A Löwdin charge depends on its basis, and suits only a comparison of the two places.", "clean_core": {"period_ang": 5.18, "in_5.18_ang_of_line": {"rings_of_3_4_5_or_7_atoms": {}, "atoms_without_their_four_usual_neighbours": {"Ga bonded to 3 N": 1, "N bonded to 3 Ga": 1}}, "shortest_and_longest_bonds_ang": {"Ga–N": [1.82, 2.22]}, "least_and_greatest_bond_angle_deg": [90, 129]}, "at_the_core": {"ang_from_the_core's_middle": 0.7, "side": "the extra half-plane's (compressed)", "clean_site's_Voronoi_volume_percent_over_the_crystal's": 6.8, "clean_site's_neighbours": {"N": 3}, "electron's_potential_energy_at_the_clean_site_over_the_far_atoms'_eV": -0.44, "nearest_atoms": "3 N at 1.89–1.91 Å", "ang_off_its_site": 0.19, "host_atoms_that_moved_over_0.3_bonds": 0, "Lowdin_charge_e": 1.1, "moment_added_to_the_cell_muB": 1.0, "guest's_Hirshfeld_moment_muB": 0.41, "charge_correction_eV": 0.05, "atoms": ["Cu 0.00 0.00 0.00", "N 0.13 0.45 1.83", "N -1.41 -0.74 -1.03", "N 1.40 -0.80 -1.02", "Ga 2.60 0.49 -0.31", "Ga -2.60 0.54 -0.32", "Ga -1.36 -0.63 2.28", "Ga 1.47 -0.79 2.27", "Ga -1.47 -2.50 -0.32", "Ga 1.47 -2.55 -0.33", "Ga -0.08 3.07 -0.30", "N 1.88 2.28 -0.94", "N -2.70 0.57 1.62", "N -1.98 2.34 -0.94", "N 2.75 0.48 1.61", "N -1.45 -2.45 1.61", "Ga -1.41 -0.67 -2.92", "Ga 1.42 -0.72 -2.91", "N 1.48 -2.56 1.60", "Ga 1.57 2.01 2.27"]}, "in_the_perfect_crystal": {"nearest_atoms": "4 N at 1.96–2.04 Å", "ang_off_its_site": 0.01, "host_atoms_that_moved_over_0.3_bonds": 0, "Lowdin_charge_e": 1.23, "moment_added_to_the_cell_muB": 1.0, "guest's_Hirshfeld_moment_muB": 0.62, "charge_correction_eV": 0.06, "atoms": ["Cu 0.00 0.00 0.00", "N 0.00 0.00 1.96", "N -1.67 -0.96 -0.66", "N 1.67 -0.96 -0.66", "N 0.00 1.93 -0.66", "Ga -1.58 -0.92 2.56", "Ga 1.59 -0.92 2.56", "Ga 0.00 1.83 2.56", "Ga 0.00 1.84 -2.58", "Ga 1.59 -0.92 -2.58", "Ga -1.59 -0.92 -2.58", "Ga 3.17 -0.01 -0.02", "Ga -3.17 -0.01 -0.02", "Ga 1.58 2.75 -0.02", "Ga -1.59 -2.75 -0.02", "Ga 1.59 -2.75 -0.02", "Ga -1.58 2.75 -0.02", "N 0.00 0.00 -3.24"]}}, "notes_on_the_results": {"doubts": ["With the guest replaced by Ga again, the dislocation relaxed up to 0.29 eV below the clean cell in r²SCAN. In every method such a fall is taken off the binding of each state whose core has changed in that way, which the main one's hasn't. A state that is only about halfway there is unsure by the whole fall, and a level includes any difference between its two charges' falls."]}, "run_times": ["r²SCAN relaxation of the host alone in the dipole's cell, with a search for lower electronic states, in our DFT code (680 atoms): 1,029 s on 32 vCPUs (AMD EPYC).", "a search of a defect's sites and shapes, with the learned potential PET-MAD, 2 runs (672 to 680 atoms): 299 to 760 s each on 16 vCPUs (AMD EPYC).", "r²SCAN relaxation of the defect in the dipole's cell, with a search for lower electronic states, in our DFT code, 23 runs (680 atoms): 65 to 477 s each on one H100.", "relaxations with a learned potential, and not DFT, 10 runs (672 to 680 atoms): 6 to 23 s each on one shared H100.", "r²SCAN relaxation of the host after the guest has left, in the dipole's cell, with a search for lower electronic states, in our DFT code, 4 runs (680 atoms): 40 to 53 s each on one H100.", "HSE06 single point of the defect in the dipole's cell, with a search for lower electronic states, in our DFT code, 4 runs (680 atoms): 104 to 525 s each on one H100.", "HSE06 single point of the host alone in the dipole's cell, with a search for lower electronic states, in our DFT code (680 atoms): 77 s on one H200.", "r²SCAN relaxation of carriers that the clean core traps, in the dipole's cell, with a search for lower electronic states, in our DFT code, 2 runs (680 atoms): 3,060 to 13,334 s each on 32 vCPUs (AMD EPYC).", "r²SCAN relaxation of carriers that the clean core traps, in the dipole's cell, with a search for lower electronic states, in our DFT code, 7 runs (680 atoms): 47 to 89 s each on one H100.", "HSE06 single point of carriers that the clean core traps, in the dipole's cell, with a search for lower electronic states, in our DFT code (680 atoms): 86 s on one H100.", "dielectric-dependent r²SCAN hybrid single point of the defect in the dipole's cell, with a search for lower electronic states, in our DFT code (680 atoms): 147 s on one H100.", "dielectric-dependent r²SCAN hybrid single point of the host alone in the dipole's cell, with a search for lower electronic states, in our DFT code (680 atoms): 110 s on one H100.", "r²SCAN relaxation of the host alone in the perfect supercell, with a search for lower electronic states, in our DFT code (672 atoms): 531 s on 32 vCPUs (AMD EPYC).", "r²SCAN relaxation of the defect in the perfect supercell, with a search for lower electronic states, in our DFT code, 7 runs (672 atoms): 63 to 240 s each on one H100.", "HSE06 single point of the defect in the perfect supercell, with a search for lower electronic states, in our DFT code, 4 runs (672 atoms): 101 to 306 s each on one H100.", "HSE06 single point of the host alone in the perfect supercell, with a search for lower electronic states, in our DFT code (672 atoms): 81 s on one H100.", "dielectric-dependent r²SCAN hybrid single point of the defect in the perfect supercell, with a search for lower electronic states, in our DFT code (672 atoms): 299 s on one H100.", "dielectric-dependent r²SCAN hybrid single point of the host alone in the perfect supercell, with a search for lower electronic states, in our DFT code (672 atoms): 99 s on one H200."]}